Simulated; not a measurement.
{"formula": "Ca2SiB2O7", "space_group": "P-42_1m", "property": "point defect", "of": {"defect": "N on O's site", "site": ["O", "8f", 0.0788, 0.1763, 0.813]}, "method": {"name": "HSE06 supercell at one k-point, with the atoms held where r²SCAN left them after a search in PBEsol, and corrected for its size", "program": "VASP 6.6.1, with our DFT code for the band gap and the permittivities, and pydefect 0.10.1 for the correction"}, "notes": ["The remaining notes are on the crystal's structure and ground state.", "The gap in r²SCAN is typically 20 to 30% too narrow, by our tests."], "caution": "Some of these results are doubtful; see the notes after them.", "values": {"stable_charges": null, "transition_levels": null}, "structure": {"cell": {"a": 7.103, "c": 4.806}, "sites": [["Ca", "4e", 0.1604, 0.6604, 0.4895], ["Si", "2a", 0, 0, 0], ["B", "4e", 0.3671, 0.8671, 0.0381], ["O", "2c", 0, 0.5, 0.8413], ["O", "4e", 0.3559, 0.8559, 0.7513], ["O", "8f", 0.0788, 0.1763, 0.813]], "relaxed_in": "r²SCAN", "starting_structure": "a measured one from the Crystallography Open Database"}, "ground_state": {"method": "r²SCAN", "program": "our DFT code", "energy_above_hull_meV_per_atom": 0, "magnetic_order": "none"}, "notes_on_the_results": {"notes": ["Charges from +3 to −1 were calculated, in a supercell of 96 atoms whose images lie 10.0 Å apart. There, at one mean-value k-point, away from Γ, VASP relaxed 18 defect structures with PBEsol, and then, with r²SCAN, the best at each charge that the defect held. A relaxation stops, often at its first step in the second functional, once it is predicted to gain under 4 meV more in the first or 8 meV in the second, and that gain is counted. One that runs out of steps may have up to 50 meV left. The size correction (after Kumagai and Oba) uses a static permittivity of 7.6 to 9.4 by axis. Of three sites it is on the one that is lowest at a charge of −1, by 0.53 and 1.23 eV in PBEsol. Its other charges were started only there, and on another site its levels may differ.", "VASP then ran HSE06 on five of the defect's structures and on the perfect cell, with the atoms held. Those are the states that were stable in r²SCAN or might become so, and the hybrid hasn't tested any other charge. The valence-band top is the perfect cell's highest level, moved by r²SCAN's step from its k-point to the true top, and the gap of 7.7 eV is HSE06's by our DFT code.", "Its levels in HSE06 aren't settled, since not every run finished soundly.", "Counting from the valence-band top, the study from r²SCAN's energies, in the same gap, has (+2/+1) at 0.62 eV; (+1/0) at 1.11 eV; (0/−1) at 2.59 eV.", "These further numbers aren't settled. By HSE06's own states, at +2, +1, 0 and −1, (+2/+1) lies 0.86 eV above the valence-band top, (+1/0) lies 0.96 eV above the valence-band top and (0/−1) lies 2.52 eV above the valence-band top."], "on_the_method": {"known_error": "Only two deep acceptors' levels were checked, which were 0.06 and 0.13 eV deeper than measured."}}, "run_times": {"this_property": ["Our DFT code, r²SCAN single point (24 atoms, 48 k-points): 16 s on 4 vCPUs (Intel Xeon).", "Our DFT code, HSE06 single point with band energies (24 atoms, 36 k-points, bands at 1 k-point): 24 s on 16 vCPUs (AMD EPYC).", "Our DFT code, r²SCAN single point with band energies (24 atoms, 108 k-points, bands at 4 k-points): 21 s on 4 vCPUs (Intel Xeon).", "Our DFT code, r²SCAN DFPT Γ-point phonons, permittivity and Born charges with their ground state (24 atoms, 48 k-points, further k-points of its own for the field's response): 52 s on 16 vCPUs (AMD EPYC).", "pydefect, finite-size charge corrections, 23 runs: 1 to 3 s each on 4 vCPUs (AMD EPYC), summing to 31 s.", "Its runs, timed or not, include those on the perfect crystal, and the semilocal search for the defect's structures."]}}